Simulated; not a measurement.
{"formula": "Zr8Cu", "space_group": "I4/mmm", "property": "plasma frequency and Fermi velocity", "method": {"name": "r²SCAN", "program": "The DFT code and BoltzTraP2 26.3.1", "known_error": "In our tests on 28 metals, its plasma frequencies missed the measured ones by 13% in the median and were mostly too high, most of all in the magnets Fe and FeSn, at 1.7 and 2.6 times the measured."}, "notes": ["BoltzTraP2 interpolated the bands from 5280 irreducible k-points. The sums over the Fermi surface are at 300 K, without spin–orbit coupling. The plasma frequency is Drude's, unscreened. All electrons are taken to have one mean free path λ, which isn't calculated. Correlations that make electrons heavier are left out."], "structure": {"cell": {"a": 9.537, "c": 4.333}, "sites": [["Zr", "8h", 0.3362, 0.3362, 0], ["Zr", "8i", 0.3308, 0, 0], ["Cu", "2a", 0, 0, 0]], "relaxed_in": "r²SCAN", "starting_structure": "a calculated one from the Alexandria database"}, "values": {"plasma_frequency_eV": 2.9, "rms_fermi_velocity_1e5_m_per_s": 2.36, "resistivity_times_mean_free_path_1e-16_ohm_m2": 15.3, "lowest_plasma_frequency_eV": 2.81, "highest_plasma_frequency_eV": 3.06, "resistivity_times_mean_free_path_along_best_axis_1e-16_ohm_m2": 13.3, "resistivity_times_mean_free_path_along_worst_axis_1e-16_ohm_m2": 16.6}, "ground_state": {"method": "r²SCAN", "program": "dft", "energy_above_hull_meV_per_atom": 127, "magnetic_order": "none"}, "notes_on_the_results": {"notes": ["The plasma frequency is 2.81 eV in the ab plane and 3.06 along c, with a root mean square of 2.90. On their own k-mesh, these sums have 1.26 states per eV and atom at the Fermi level.", "The resistivity times λ is 16.6 × 10⁻¹⁶ Ω m² in the ab plane and 13.3 along c, with a harmonic mean of 15.3."]}, "run_times": {"this_property": ["r²SCAN single point with band energies (9 atoms, 320 k-points, bands at 48 k-points): 13 s on 4 vCPUs (AMD EPYC).", "r²SCAN single point with band energies, 14 runs (9 atoms, 320 k-points): from 9 s (bands at 110 k-points) to 35 s (bands at 1,320 k-points) on 16 vCPUs, summing to 4.4 min.", "BoltzTraP2, band interpolation and Boltzmann transport, 5 runs (9 atoms): from 5 s (10 bands, 48 irreducible k-points) to 39 s (11 bands, 1,851 irreducible k-points) on 4 vCPUs (AMD EPYC), summing to 61 s.", "BoltzTraP2, band interpolation and Boltzmann transport (9 atoms, 11 bands, 5,280 irreducible k-points): 4.2 min on 32 vCPUs (AMD EPYC).", "Together these used 3.5 vCPU-hours."]}}